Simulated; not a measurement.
{"material": "amorphous Ca₀.₇Hf₀.₃O₁.₃ on GaN", "family": "amorphous insulators on GaN and silicon carbide", "design": {"channel": "GaN", "host": "Ca", "guest": "Hf", "share": 0.3, "nitrogen": 0}, "what": "one periodic stack of partly crystallised Ca₀.₇Hf₀.₃O₁.₃ and GaN(0001), with two interfaces", "formula": "Ca35Ga120Hf15H18N120O74", "method": "Quenched from the melt with the learned potential PET-MAD, and partly relaxed in r²SCAN with the channel's inner planes held. The barriers use this stack's line-up, HSE06 edges for the channel, and dielectric-dependent PBE0 edges for the vibrating glass. The channel is two mirrored halves, whose backs are capped with hydrogen and face each other across a gap.", "check_against_measurements": {"summary": "Barriers for holes were compared with 18 photoemission values from three groups, mostly of simple oxides on GaN. A change of insulator within one group's values was 0.63 eV off, against 1.03 eV for predicting no change, but among the metal oxides alone it was hardly better than predicting no change. Barriers for electrons failed the same check (1.6 eV off, no better than no change), and oxynitrides, the interface's own dipole and the other properties are unchecked.", "properties": {"barrier for holes": {"bar": "missed, with an error in a change of 0.63 eV, where 0.5 was allowed and predicting no change gives 1.03", "least_change_taken_as_resolved": "0.65 eV"}}, "failed": {"barrier for electrons": "an error in a change of 1.63 eV, against a bar of 0.50 and 1.60 for predicting no change"}}, "known_limit": "Against 12 measured cases on GaN and SiC, ten of this method's conduction edges were within about 0.8 eV, as often high as low. MgO's was about 3 eV too low, and that of an oxide of Al and Ti 1.5 eV too high. So a change in the barrier for electrons between insulators was no better than predicting none.", "caveats": ["By our own rule, a cell is partly crystallised if its cations' strongest Bragg peak is over half a perfect crystal's. Glassy ones have 0.15 to 0.4 of it, and some lie between.", "The hybrid's gaps of these glasses can miss those of real films by about 2 eV either way. Silica's is 9.9 eV against a measured 8.9 (Afanas'ev and Stesmans, 2000), and MgO's barriers on GaN are 2.3 eV for holes and 0.1 for electrons, against a measured 1.2 and 2.8 (Supardan and colleagues, 2019)."], "quench_ps": 13.8, "partly_crystallised": true, "strongest_bragg_peak_of_the_cations": 0.575, "barriers_ev": {"electrons": 0.986, "holes": 1.405}, "r2scan_gap_at_one_k_point_ev": 1.548, "largest_force_left_ev_angstrom": 0.404, "structure_from_learned_potential": {"lattice_angstrom": [[9.567, 5.524, 0.0], [-9.567, 5.524, 0.0], [0.0, 0.0, 48.794]], "sites_fractional": [["Ga", 0.0072, 0.5175, 0.5737], ["Ga", 0.1915, 0.8397, 0.576], ["Ga", 0.014, 0.9953, 0.5767], ["Ga", 0.149, 0.3246, 0.5757], ["Ga", 0.3439, 0.6579, 0.5782], ["Ga", 0.3424, 0.1789, 0.5757], ["Ga", 0.5073, 0.4997, 0.5752], ["Ga", 0.6853, 0.8369, 0.5791], ["Ga", 0.4798, 0.984, 0.574], ["Ga", 0.6686, 0.3266, 0.5735], ["Ga", 0.8333, 0.6629, 0.5649], ["Ga", 0.8272, 0.1593, 0.5755], ["N", 0.1843, 0.6716, 0.5618], ["N", 0.3333, 0.0115, 0.5597], ["N", 0.1695, 0.1673, 0.5626], ["N", 0.3317, 0.4887, 0.563], ["N", 0.5095, 0.8298, 0.5647], ["N", 0.5082, 0.337, 0.5608], ["N", 0.6685, 0.6692, 0.5608], ["N", 0.8466, 0.0006, 0.563], ["N", 0.6564, 0.1528, 0.5619], ["N", 0.8323, 0.4956, 0.5597], ["N", 0.0101, 0.8265, 0.5625], ["N", 0.9897, 0.3372, 0.562], ["Ga", 0.1699, 0.6678, 0.522], ["Ga", 0.3337, 0.0023, 0.5208], ["Ga", 0.1676, 0.1673, 0.5225], ["Ga", 0.3324, 0.4983, 0.5228], ["Ga", 0.5013, 0.8322, 0.5232], ["Ga", 0.5004, 0.3334, 0.5215], ["Ga", 0.6636, 0.6671, 0.5207], ["Ga", 0.8349, 0.9997, 0.5228], ["Ga", 0.6652, 0.1642, 0.5219], ["Ga", 0.8331, 0.4967, 0.52], ["Ga", 0.0045, 0.836, 0.5212], ["Ga", 0.9986, 0.3333, 0.5221], ["N", 0.0, 0.5, 0.5087], ["N", 0.1667, 0.8333, 0.5087], ["N", 0.0, 0.0, 0.5087], ["N", 0.1667, 0.3333, 0.5087], ["N", 0.3333, 0.6667, 0.5087], ["N", 0.3333, 0.1667, 0.5087], ["N", 0.5, 0.5, 0.5087], ["N", 0.6667, 0.8333, 0.5087], ["N", 0.5, 0.0, 0.5087], ["N", 0.6667, 0.3333, 0.5087], ["N", 0.8333, 0.6667, 0.5087], ["N", 0.8333, 0.1667, 0.5087], ["Ga", 0.0, 0.5, 0.4686], ["Ga", 0.1667, 0.8333, 0.4686], ["Ga", 0.0, 0.0, 0.4686], ["Ga", 0.1667, 0.3333, 0.4686], ["Ga", 0.3333, 0.6667, 0.4686], ["Ga", 0.3333, 0.1667, 0.4686], ["Ga", 0.5, 0.5, 0.4686], ["Ga", 0.6667, 0.8333, 0.4686], ["Ga", 0.5, 0.0, 0.4686], ["Ga", 0.6667, 0.3333, 0.4686], ["Ga", 0.8333, 0.6667, 0.4686], ["Ga", 0.8333, 0.1667, 0.4686], ["N", 0.1667, 0.6667, 0.4554], ["N", 0.3333, 1.0, 0.4554], ["N", 0.1667, 0.1667, 0.4554], ["N", 0.3333, 0.5, 0.4554], ["N", 0.5, 0.8333, 0.4554], ["N", 0.5, 0.3333, 0.4554], ["N", 0.6667, 0.6667, 0.4554], ["N", 0.8333, 1.0, 0.4554], ["N", 0.6667, 0.1667, 0.4554], ["N", 0.8333, 0.5, 0.4554], ["N", 0.0, 0.8333, 0.4554], ["N", 1.0, 0.3333, 0.4554], ["Ga", 0.1667, 0.6667, 0.4153], ["Ga", 0.3333, 1.0, 0.4153], ["Ga", 0.1667, 0.1667, 0.4153], ["Ga", 0.3333, 0.5, 0.4153], ["Ga", 0.5, 0.8333, 0.4153], ["Ga", 0.5, 0.3333, 0.4153], ["Ga", 0.6667, 0.6667, 0.4153], ["Ga", 0.8333, 1.0, 0.4153], ["Ga", 0.6667, 0.1667, 0.4153], ["Ga", 0.8333, 0.5, 0.4153], ["Ga", 0.0, 0.8333, 0.4153], ["Ga", 1.0, 0.3333, 0.4153], ["N", 0.0, 0.5, 0.4022], ["N", 0.1667, 0.8333, 0.4022], ["N", 0.0, 0.0, 0.4022], ["N", 0.1667, 0.3333, 0.4022], ["N", 0.3333, 0.6667, 0.4022], ["N", 0.3333, 0.1667, 0.4022], ["N", 0.5, 0.5, 0.4022], ["N", 0.6667, 0.8333, 0.4022], ["N", 0.5, 0.0, 0.4022], ["N", 0.6667, 0.3333, 0.4022], ["N", 0.8333, 0.6667, 0.4022], ["N", 0.8333, 0.1667, 0.4022], ["Ga", 0.0, 0.5, 0.3621], ["Ga", 0.1667, 0.8333, 0.3621], ["Ga", 0.0, 0.0, 0.3621], ["Ga", 0.1667, 0.3333, 0.3621], ["Ga", 0.3333, 0.6667, 0.3621], ["Ga", 0.3333, 0.1667, 0.3621], ["Ga", 0.5, 0.5, 0.3621], ["Ga", 0.6667, 0.8333, 0.3621], ["Ga", 0.5, 0.0, 0.3621], ["Ga", 0.6667, 0.3333, 0.3621], ["Ga", 0.8333, 0.6667, 0.3621], ["Ga", 0.8333, 0.1667, 0.3621], ["N", 0.1667, 0.6667, 0.349], ["N", 0.3333, 1.0, 0.349], ["N", 0.1667, 0.1667, 0.349], ["N", 0.3333, 0.5, 0.349], ["N", 0.5, 0.8333, 0.349], ["N", 0.5, 0.3333, 0.349], ["N", 0.6667, 0.6667, 0.349], ["N", 0.8333, 1.0, 0.349], ["N", 0.6667, 0.1667, 0.349], ["N", 0.8333, 0.5, 0.349], ["N", 0.0, 0.8333, 0.349], ["N", 1.0, 0.3333, 0.349], ["H", 0.3333, 1.0, 0.3281], ["H", 0.1667, 0.1667, 0.3281], ["H", 0.3333, 0.5, 0.3281], ["H", 0.5, 0.8333, 0.3281], ["H", 0.6667, 0.6667, 0.3281], ["H", 0.6667, 0.1667, 0.3281], ["H", 0.8333, 0.5, 0.3281], ["H", 0.0, 0.8333, 0.3281], ["H", 1.0, 0.3333, 0.3281], ["Ga", 0.0021, 0.493, 0.9993], ["Ga", 0.1535, 0.8215, 0.9991], ["Ga", 0.0035, 0.0042, 0.0006], ["Ga", 0.1649, 0.3316, 0.9988], ["Ga", 0.3336, 0.6766, 0.9981], ["Ga", 0.3456, 0.1606, 0.9987], ["Ga", 0.4868, 0.4918, 0.9969], ["Ga", 0.6678, 0.8286, 0.9995], ["Ga", 0.4997, 0.9976, 0.0079], ["Ga", 0.6714, 0.3527, 0.9988], ["Ga", 0.833, 0.6671, 0.9991], ["Ga", 0.8282, 0.1632, 0.999], ["N", 0.1631, 0.6632, 0.0131], ["N", 0.3265, 0.9879, 0.0135], ["N", 0.177, 0.1687, 0.0119], ["N", 0.3278, 0.5039, 0.0119], ["N", 0.5041, 0.8333, 0.0143], ["N", 0.4985, 0.3335, 0.0129], ["N", 0.6607, 0.657, 0.0122], ["N", 0.8332, 0.9997, 0.0128], ["N", 0.6635, 0.1726, 0.0121], ["N", 0.8415, 0.5056, 0.0133], ["N", 0.9966, 0.8343, 0.0136], ["N", 0.9961, 0.3248, 0.0134], ["Ga", 0.1662, 0.666, 0.0527], ["Ga", 0.33, 0.9985, 0.0539], ["Ga", 0.1685, 0.1677, 0.0524], ["Ga", 0.3329, 0.5005, 0.052], ["Ga", 0.5003, 0.8307, 0.0542], ["Ga", 0.4999, 0.3341, 0.0526], ["Ga", 0.6657, 0.6642, 0.0522], ["Ga", 0.8333, 1.0, 0.0528], ["Ga", 0.6689, 0.1702, 0.0534], ["Ga", 0.8353, 0.5015, 0.0529], ["Ga", 0.9991, 0.833, 0.0531], ["Ga", 0.0002, 0.3326, 0.0529], ["N", 0.0, 0.5, 0.0663], ["N", 0.1667, 0.8333, 0.0663], ["N", 0.0, 0.0, 0.0663], ["N", 0.1667, 0.3333, 0.0663], ["N", 0.3333, 0.6667, 0.0663], ["N", 0.3333, 0.1667, 0.0663], ["N", 0.5, 0.5, 0.0663], ["N", 0.6667, 0.8333, 0.0663], ["N", 0.5, 0.0, 0.0663], ["N", 0.6667, 0.3333, 0.0663], ["N", 0.8333, 0.6667, 0.0663], ["N", 0.8333, 0.1667, 0.0663], ["Ga", 0.0, 0.5, 0.1065], ["Ga", 0.1667, 0.8333, 0.1065], ["Ga", 0.0, 0.0, 0.1065], ["Ga", 0.1667, 0.3333, 0.1065], ["Ga", 0.3333, 0.6667, 0.1065], ["Ga", 0.3333, 0.1667, 0.1065], ["Ga", 0.5, 0.5, 0.1065], ["Ga", 0.6667, 0.8333, 0.1065], ["Ga", 0.5, 0.0, 0.1065], ["Ga", 0.6667, 0.3333, 0.1065], ["Ga", 0.8333, 0.6667, 0.1065], ["Ga", 0.8333, 0.1667, 0.1065], ["N", 0.1667, 0.6667, 0.1196], ["N", 0.3333, 1.0, 0.1196], ["N", 0.1667, 0.1667, 0.1196], ["N", 0.3333, 0.5, 0.1196], ["N", 0.5, 0.8333, 0.1196], ["N", 0.5, 0.3333, 0.1196], ["N", 0.6667, 0.6667, 0.1196], ["N", 0.8333, 1.0, 0.1196], ["N", 0.6667, 0.1667, 0.1196], ["N", 0.8333, 0.5, 0.1196], ["N", 0.0, 0.8333, 0.1196], ["N", 1.0, 0.3333, 0.1196], ["Ga", 0.1667, 0.6667, 0.1597], ["Ga", 0.3333, 1.0, 0.1597], ["Ga", 0.1667, 0.1667, 0.1597], ["Ga", 0.3333, 0.5, 0.1597], ["Ga", 0.5, 0.8333, 0.1597], ["Ga", 0.5, 0.3333, 0.1597], ["Ga", 0.6667, 0.6667, 0.1597], ["Ga", 0.8333, 1.0, 0.1597], ["Ga", 0.6667, 0.1667, 0.1597], ["Ga", 0.8333, 0.5, 0.1597], ["Ga", 0.0, 0.8333, 0.1597], ["Ga", 1.0, 0.3333, 0.1597], ["N", 0.0, 0.5, 0.1728], ["N", 0.1667, 0.8333, 0.1728], ["N", 0.0, 0.0, 0.1728], ["N", 0.1667, 0.3333, 0.1728], ["N", 0.3333, 0.6667, 0.1728], ["N", 0.3333, 0.1667, 0.1728], ["N", 0.5, 0.5, 0.1728], ["N", 0.6667, 0.8333, 0.1728], ["N", 0.5, 0.0, 0.1728], ["N", 0.6667, 0.3333, 0.1728], ["N", 0.8333, 0.6667, 0.1728], ["N", 0.8333, 0.1667, 0.1728], ["Ga", 0.0, 0.5, 0.2129], ["Ga", 0.1667, 0.8333, 0.2129], ["Ga", 0.0, 0.0, 0.2129], ["Ga", 0.1667, 0.3333, 0.2129], ["Ga", 0.3333, 0.6667, 0.2129], ["Ga", 0.3333, 0.1667, 0.2129], ["Ga", 0.5, 0.5, 0.2129], ["Ga", 0.6667, 0.8333, 0.2129], ["Ga", 0.5, 0.0, 0.2129], ["Ga", 0.6667, 0.3333, 0.2129], ["Ga", 0.8333, 0.6667, 0.2129], ["Ga", 0.8333, 0.1667, 0.2129], ["N", 0.1667, 0.6667, 0.226], ["N", 0.3333, 1.0, 0.226], ["N", 0.1667, 0.1667, 0.226], ["N", 0.3333, 0.5, 0.226], ["N", 0.5, 0.8333, 0.226], ["N", 0.5, 0.3333, 0.226], ["N", 0.6667, 0.6667, 0.226], ["N", 0.8333, 1.0, 0.226], ["N", 0.6667, 0.1667, 0.226], ["N", 0.8333, 0.5, 0.226], ["N", 0.0, 0.8333, 0.226], ["N", 1.0, 0.3333, 0.226], ["H", 0.3333, 1.0, 0.2469], ["H", 0.1667, 0.1667, 0.2469], ["H", 0.3333, 0.5, 0.2469], ["H", 0.5, 0.8333, 0.2469], ["H", 0.6667, 0.6667, 0.2469], ["H", 0.6667, 0.1667, 0.2469], ["H", 0.8333, 0.5, 0.2469], ["H", 0.0, 0.8333, 0.2469], ["H", 1.0, 0.3333, 0.2469], ["O", 0.6393, 0.7666, 0.7924], ["O", 0.7525, 0.1638, 0.6719], ["Ca", 0.9087, 0.6983, 0.7523], ["O", 0.0041, 0.8752, 0.8584], ["O", 0.3499, 0.6194, 0.6151], ["Hf", 0.5653, 0.3552, 0.7524], ["Ca", 0.0105, 0.9561, 0.7041], ["O", 0.5129, 0.8734, 0.6624], ["O", 0.778, 0.5197, 0.6565], ["O", 0.4575, 0.5231, 0.8159], ["Ca", 0.3448, 0.3003, 0.8008], ["O", 0.5317, 0.3216, 0.7087], ["O", 0.7936, 0.1519, 0.7856], ["O", 0.6798, 0.6981, 0.8505], ["Ca", 0.5641, 0.6895, 0.738], ["Ca", 0.8951, 0.533, 0.9385], ["Ca", 0.5843, 0.034, 0.7574], ["Ca", 0.2385, 0.0417, 0.6417], ["O", 0.7974, 0.1569, 0.9615], ["O", 0.3351, 0.8975, 0.6059], ["O", 0.0482, 0.9635, 0.6131], ["O", 0.8479, 0.689, 0.961], ["O", 0.8912, 0.7445, 0.7999], ["O", 0.5411, 0.1023, 0.8374], ["O", 0.5201, 0.195, 0.6609], ["O", 0.3982, 0.4717, 0.7147], ["Ca", 0.5907, 0.0633, 0.6365], ["O", 0.4658, 0.4258, 0.6633], ["Ca", 0.7099, 0.3091, 0.817], ["O", 0.879, 0.0214, 0.6792], ["Hf", 0.646, 0.2285, 0.6976], ["O", 0.6904, 0.3264, 0.6109], ["Hf", 0.5646, 0.3631, 0.6358], ["O", 0.2342, 0.8126, 0.7423], ["Ca", 0.893, 0.3462, 0.7518], ["O", 0.7002, 0.9307, 0.7336], ["Hf", 0.1855, 0.6349, 0.7606], ["O", 0.6936, 0.4029, 0.9625], ["O", 0.6711, 0.5587, 0.7436], ["Hf", 0.9459, 0.5747, 0.6808], ["O", 0.5034, 0.665, 0.9069], ["Ca", 0.6798, 0.97, 0.8215], ["O", 0.1625, 0.9769, 0.9144], ["Ca", 0.1709, 0.8518, 0.8782], ["Ca", 0.2916, 0.387, 0.6316], ["Ca", 0.8456, 0.9662, 0.7704], ["O", 0.2258, 0.0643, 0.805], ["Hf", 0.4189, 0.6751, 0.8043], ["O", 0.6723, 0.2591, 0.7421], ["O", 0.1974, 0.2058, 0.6616], ["O", 0.7896, 0.1322, 0.6121], ["Ca", 0.626, 0.2036, 0.9451], ["O", 0.1252, 0.4208, 0.9101], ["O", 0.0066, 0.5858, 0.6086], ["Hf", 0.6781, 0.9457, 0.6919], ["Ca", 0.9962, 0.2864, 0.6893], ["O", 0.0036, 0.9326, 0.7498], ["O", 0.8353, 0.8029, 0.9107], ["O", 0.9245, 0.372, 0.8363], ["O", 0.3794, 0.2207, 0.6133], ["Ca", 0.3106, 0.5483, 0.9384], ["O", 0.0075, 0.4622, 0.9624], ["O", 0.4523, 0.1157, 0.7785], ["O", 0.0857, 0.2907, 0.6114], ["Hf", 0.5706, 0.7587, 0.8723], ["Ca", 0.711, 0.9652, 0.9324], ["Hf", 0.6771, 0.6064, 0.8135], ["Ca", 0.5509, 0.7013, 0.643], ["Ca", 0.2125, 0.6871, 0.6353], ["O", 0.7761, 0.5253, 0.8358], ["O", 0.7079, 0.9635, 0.8705], ["O", 0.7377, 0.8275, 0.6147], ["O", 0.1907, 0.8417, 0.8288], ["O", 0.9139, 0.6963, 0.7057], ["O", 0.3598, 0.2852, 0.7543], ["Hf", 0.3812, 0.992, 0.8118], ["Ca", 0.9938, 0.4467, 0.8806], ["O", 0.0087, 0.6471, 0.8937], ["O", 0.2603, 0.0626, 0.7027], ["O", 0.5455, 0.0287, 0.7098], ["O", 0.2143, 0.619, 0.8012], ["O", 0.662, 0.8143, 0.963], ["Hf", 0.9817, 0.292, 0.9371], ["Ca", 0.9194, 0.7304, 0.6274], ["O", 0.4664, 0.8849, 0.7946], ["O", 0.4479, 0.7558, 0.8431], ["O", 0.3842, 0.1303, 0.9625], ["O", 0.6353, 0.7462, 0.6891], ["Ca", 0.01, 0.6001, 0.8182], ["O", 0.933, 0.1197, 0.9158], ["Ca", 0.906, 0.3601, 0.6281], ["O", 0.5336, 0.0178, 0.9162], ["Ca", 0.9258, 0.06, 0.6334], ["O", 0.1148, 0.4692, 0.7343], ["O", 0.0589, 0.4887, 0.6629], ["O", 0.9814, 0.555, 0.7713], ["Ca", 0.8325, 0.6607, 0.8751], ["O", 0.1439, 0.2406, 0.7157], ["O", 0.1649, 0.3183, 0.7813], ["Ca", 0.6498, 0.5555, 0.6955], ["Ca", 0.9962, 0.254, 0.8111], ["Hf", 0.9957, 0.8632, 0.9399], ["O", 0.0943, 0.7722, 0.6599], ["Hf", 0.3273, 0.2747, 0.6945], ["Ca", 0.2386, 0.1902, 0.9422], ["O", 0.6033, 0.4131, 0.7929], ["O", 0.8531, 0.3933, 0.7034], ["O", 0.0264, 0.018, 0.9628], ["O", 0.4451, 0.4692, 0.96], ["Ca", 0.9262, 0.9952, 0.8818], ["Ca", 0.3328, 0.9123, 0.943], ["Ca", 0.661, 0.1349, 0.8821], ["Hf", 0.0363, 0.9168, 0.8195], ["Ca", 0.6409, 0.6348, 0.9409], ["O", 0.5456, 0.5079, 0.612], ["Ca", 0.3195, 0.8974, 0.6994], ["Ca", 0.2376, 0.0405, 0.7538], ["O", 0.146, 0.3138, 0.9608], ["Hf", 0.2469, 0.3924, 0.7441], ["O", 0.8191, 0.318, 0.9115], ["O", 0.9339, 0.0253, 0.8181], ["O", 0.3637, 0.6102, 0.761], ["O", 0.3441, 0.7326, 0.9626], ["O", 0.1223, 0.8097, 0.9614]]}, "structure_after_r2scan": {"lattice_angstrom": [[9.567, 5.524, 0.0], [-9.567, 5.524, 0.0], [0.0, 0.0, 48.794]], "sites_fractional": [["Ga", 0.007, 0.5176, 0.5732], ["Ga", 0.1876, 0.8413, 0.5758], ["Ga", 0.0088, 0.0002, 0.5767], ["Ga", 0.1499, 0.3292, 0.576], ["Ga", 0.3393, 0.6593, 0.5787], ["Ga", 0.3421, 0.1806, 0.5764], ["Ga", 0.5068, 0.5024, 0.5756], ["Ga", 0.6791, 0.8375, 0.5786], ["Ga", 0.4786, 0.9873, 0.5737], ["Ga", 0.669, 0.3297, 0.574], ["Ga", 0.8358, 0.6651, 0.5666], ["Ga", 0.8273, 0.1614, 0.5763], ["N", 0.1829, 0.6743, 0.5615], ["N", 0.3328, 0.0135, 0.5596], ["N", 0.1692, 0.1706, 0.5631], ["N", 0.332, 0.4924, 0.5632], ["N", 0.5047, 0.8314, 0.5646], ["N", 0.508, 0.3391, 0.5613], ["N", 0.6698, 0.6706, 0.5613], ["N", 0.8418, 0.0017, 0.5628], ["N", 0.6566, 0.1553, 0.5625], ["N", 0.8319, 0.4974, 0.5598], ["N", 0.0093, 0.8317, 0.5629], ["N", 0.9895, 0.3373, 0.5618], ["Ga", 0.17, 0.6683, 0.5219], ["Ga", 0.3336, 0.0026, 0.5208], ["Ga", 0.1679, 0.1679, 0.5228], ["Ga", 0.3324, 0.4988, 0.5229], ["Ga", 0.5006, 0.8322, 0.5231], ["Ga", 0.5004, 0.3336, 0.5219], ["Ga", 0.6644, 0.6671, 0.5212], ["Ga", 0.8345, 0.0002, 0.5228], ["Ga", 0.6653, 0.1646, 0.5222], ["Ga", 0.8329, 0.4976, 0.5202], ["Ga", 0.004, 0.8361, 0.5215], ["Ga", 0.9984, 0.3333, 0.5221], ["N", 0.0, 0.5, 0.5087], ["N", 0.1667, 0.8333, 0.5087], ["N", 0.0, 0.0, 0.5087], ["N", 0.1667, 0.3333, 0.5087], ["N", 0.3333, 0.6667, 0.5087], ["N", 0.3333, 0.1667, 0.5087], ["N", 0.5, 0.5, 0.5087], ["N", 0.6667, 0.8333, 0.5087], ["N", 0.5, 0.0, 0.5087], ["N", 0.6667, 0.3333, 0.5087], ["N", 0.8333, 0.6667, 0.5087], ["N", 0.8333, 0.1667, 0.5087], ["Ga", 0.0, 0.5, 0.4686], ["Ga", 0.1667, 0.8333, 0.4686], ["Ga", 0.0, 0.0, 0.4686], ["Ga", 0.1667, 0.3333, 0.4686], ["Ga", 0.3333, 0.6667, 0.4686], ["Ga", 0.3333, 0.1667, 0.4686], ["Ga", 0.5, 0.5, 0.4686], ["Ga", 0.6667, 0.8333, 0.4686], ["Ga", 0.5, 0.0, 0.4686], ["Ga", 0.6667, 0.3333, 0.4686], ["Ga", 0.8333, 0.6667, 0.4686], ["Ga", 0.8333, 0.1667, 0.4686], ["N", 0.1667, 0.6667, 0.4554], ["N", 0.3333, 1.0, 0.4554], ["N", 0.1667, 0.1667, 0.4554], ["N", 0.3333, 0.5, 0.4554], ["N", 0.5, 0.8333, 0.4554], ["N", 0.5, 0.3333, 0.4554], ["N", 0.6667, 0.6667, 0.4554], ["N", 0.8333, 1.0, 0.4554], ["N", 0.6667, 0.1667, 0.4554], ["N", 0.8333, 0.5, 0.4554], ["N", 0.0, 0.8333, 0.4554], ["N", 1.0, 0.3333, 0.4554], ["Ga", 0.1667, 0.6667, 0.4153], ["Ga", 0.3333, 1.0, 0.4153], ["Ga", 0.1667, 0.1667, 0.4153], ["Ga", 0.3333, 0.5, 0.4153], ["Ga", 0.5, 0.8333, 0.4153], ["Ga", 0.5, 0.3333, 0.4153], ["Ga", 0.6667, 0.6667, 0.4153], ["Ga", 0.8333, 1.0, 0.4153], ["Ga", 0.6667, 0.1667, 0.4153], ["Ga", 0.8333, 0.5, 0.4153], ["Ga", 0.0, 0.8333, 0.4153], ["Ga", 1.0, 0.3333, 0.4153], ["N", 0.0, 0.5, 0.4022], ["N", 0.1667, 0.8333, 0.4022], ["N", 0.0, 0.0, 0.4022], ["N", 0.1667, 0.3333, 0.4022], ["N", 0.3333, 0.6667, 0.4022], ["N", 0.3333, 0.1667, 0.4022], ["N", 0.5, 0.5, 0.4022], ["N", 0.6667, 0.8333, 0.4022], ["N", 0.5, 0.0, 0.4022], ["N", 0.6667, 0.3333, 0.4022], ["N", 0.8333, 0.6667, 0.4022], ["N", 0.8333, 0.1667, 0.4022], ["Ga", 0.0, 0.5, 0.3621], ["Ga", 0.1667, 0.8333, 0.3621], ["Ga", 0.0, 0.0, 0.3621], ["Ga", 0.1667, 0.3333, 0.3621], ["Ga", 0.3333, 0.6667, 0.3621], ["Ga", 0.3333, 0.1667, 0.3621], ["Ga", 0.5, 0.5, 0.3621], ["Ga", 0.6667, 0.8333, 0.3621], ["Ga", 0.5, 0.0, 0.3621], ["Ga", 0.6667, 0.3333, 0.3621], ["Ga", 0.8333, 0.6667, 0.3621], ["Ga", 0.8333, 0.1667, 0.3621], ["N", 0.1667, 0.6667, 0.349], ["N", 0.3333, 1.0, 0.349], ["N", 0.1667, 0.1667, 0.349], ["N", 0.3333, 0.5, 0.349], ["N", 0.5, 0.8333, 0.349], ["N", 0.5, 0.3333, 0.349], ["N", 0.6667, 0.6667, 0.349], ["N", 0.8333, 1.0, 0.349], ["N", 0.6667, 0.1667, 0.349], ["N", 0.8333, 0.5, 0.349], ["N", 0.0, 0.8333, 0.349], ["N", 1.0, 0.3333, 0.349], ["H", 0.3333, 1.0, 0.3281], ["H", 0.1667, 0.1667, 0.3281], ["H", 0.3333, 0.5, 0.3281], ["H", 0.5, 0.8333, 0.3281], ["H", 0.6667, 0.6667, 0.3281], ["H", 0.6667, 0.1667, 0.3281], ["H", 0.8333, 0.5, 0.3281], ["H", 0.0, 0.8333, 0.3281], ["H", 1.0, 0.3333, 0.3281], ["Ga", 0.001, 0.493, 0.9998], ["Ga", 0.1524, 0.8213, 0.9995], ["Ga", 0.0022, 0.0031, 0.0005], ["Ga", 0.164, 0.3319, 0.9987], ["Ga", 0.3324, 0.6763, 0.9985], ["Ga", 0.3446, 0.1606, 0.9991], ["Ga", 0.4862, 0.4917, 0.9974], ["Ga", 0.6661, 0.8294, 0.9996], ["Ga", 0.4979, 0.9971, 0.0081], ["Ga", 0.6698, 0.3519, 0.9995], ["Ga", 0.8321, 0.6677, 0.9992], ["Ga", 0.8286, 0.1633, 0.9991], ["N", 0.162, 0.6631, 0.0134], ["N", 0.3252, 0.9878, 0.0138], ["N", 0.1756, 0.1685, 0.0117], ["N", 0.3267, 0.5034, 0.012], ["N", 0.5029, 0.8332, 0.0145], ["N", 0.4973, 0.3334, 0.0133], ["N", 0.6601, 0.6578, 0.0121], ["N", 0.8329, 0.9998, 0.0128], ["N", 0.6633, 0.1722, 0.012], ["N", 0.8406, 0.5063, 0.0134], ["N", 0.9955, 0.8344, 0.0137], ["N", 0.9959, 0.3247, 0.0135], ["Ga", 0.166, 0.666, 0.0529], ["Ga", 0.3298, 0.9984, 0.054], ["Ga", 0.1683, 0.1677, 0.0523], ["Ga", 0.3325, 0.5005, 0.0521], ["Ga", 0.5002, 0.8307, 0.0542], ["Ga", 0.4996, 0.3342, 0.0528], ["Ga", 0.6656, 0.6643, 0.0522], ["Ga", 0.8334, 1.0, 0.0527], ["Ga", 0.6688, 0.1701, 0.0533], ["Ga", 0.8353, 0.5019, 0.053], ["Ga", 0.9989, 0.833, 0.0531], ["Ga", 0.0002, 0.3326, 0.053], ["N", 0.0, 0.5, 0.0663], ["N", 0.1667, 0.8333, 0.0663], ["N", 0.0, 0.0, 0.0663], ["N", 0.1667, 0.3333, 0.0663], ["N", 0.3333, 0.6667, 0.0663], ["N", 0.3333, 0.1667, 0.0663], ["N", 0.5, 0.5, 0.0663], ["N", 0.6667, 0.8333, 0.0663], ["N", 0.5, 0.0, 0.0663], ["N", 0.6667, 0.3333, 0.0663], ["N", 0.8333, 0.6667, 0.0663], ["N", 0.8333, 0.1667, 0.0663], ["Ga", 0.0, 0.5, 0.1065], ["Ga", 0.1667, 0.8333, 0.1065], ["Ga", 0.0, 0.0, 0.1065], ["Ga", 0.1667, 0.3333, 0.1065], ["Ga", 0.3333, 0.6667, 0.1065], ["Ga", 0.3333, 0.1667, 0.1065], ["Ga", 0.5, 0.5, 0.1065], ["Ga", 0.6667, 0.8333, 0.1065], ["Ga", 0.5, 0.0, 0.1065], ["Ga", 0.6667, 0.3333, 0.1065], ["Ga", 0.8333, 0.6667, 0.1065], ["Ga", 0.8333, 0.1667, 0.1065], ["N", 0.1667, 0.6667, 0.1196], ["N", 0.3333, 1.0, 0.1196], ["N", 0.1667, 0.1667, 0.1196], ["N", 0.3333, 0.5, 0.1196], ["N", 0.5, 0.8333, 0.1196], ["N", 0.5, 0.3333, 0.1196], ["N", 0.6667, 0.6667, 0.1196], ["N", 0.8333, 1.0, 0.1196], ["N", 0.6667, 0.1667, 0.1196], ["N", 0.8333, 0.5, 0.1196], ["N", 0.0, 0.8333, 0.1196], ["N", 1.0, 0.3333, 0.1196], ["Ga", 0.1667, 0.6667, 0.1597], ["Ga", 0.3333, 1.0, 0.1597], ["Ga", 0.1667, 0.1667, 0.1597], ["Ga", 0.3333, 0.5, 0.1597], ["Ga", 0.5, 0.8333, 0.1597], ["Ga", 0.5, 0.3333, 0.1597], ["Ga", 0.6667, 0.6667, 0.1597], ["Ga", 0.8333, 1.0, 0.1597], ["Ga", 0.6667, 0.1667, 0.1597], ["Ga", 0.8333, 0.5, 0.1597], ["Ga", 0.0, 0.8333, 0.1597], ["Ga", 1.0, 0.3333, 0.1597], ["N", 0.0, 0.5, 0.1728], ["N", 0.1667, 0.8333, 0.1728], ["N", 0.0, 0.0, 0.1728], ["N", 0.1667, 0.3333, 0.1728], ["N", 0.3333, 0.6667, 0.1728], ["N", 0.3333, 0.1667, 0.1728], ["N", 0.5, 0.5, 0.1728], ["N", 0.6667, 0.8333, 0.1728], ["N", 0.5, 0.0, 0.1728], ["N", 0.6667, 0.3333, 0.1728], ["N", 0.8333, 0.6667, 0.1728], ["N", 0.8333, 0.1667, 0.1728], ["Ga", 0.0, 0.5, 0.2129], ["Ga", 0.1667, 0.8333, 0.2129], ["Ga", 0.0, 0.0, 0.2129], ["Ga", 0.1667, 0.3333, 0.2129], ["Ga", 0.3333, 0.6667, 0.2129], ["Ga", 0.3333, 0.1667, 0.2129], ["Ga", 0.5, 0.5, 0.2129], ["Ga", 0.6667, 0.8333, 0.2129], ["Ga", 0.5, 0.0, 0.2129], ["Ga", 0.6667, 0.3333, 0.2129], ["Ga", 0.8333, 0.6667, 0.2129], ["Ga", 0.8333, 0.1667, 0.2129], ["N", 0.1667, 0.6667, 0.226], ["N", 0.3333, 1.0, 0.226], ["N", 0.1667, 0.1667, 0.226], ["N", 0.3333, 0.5, 0.226], ["N", 0.5, 0.8333, 0.226], ["N", 0.5, 0.3333, 0.226], ["N", 0.6667, 0.6667, 0.226], ["N", 0.8333, 1.0, 0.226], ["N", 0.6667, 0.1667, 0.226], ["N", 0.8333, 0.5, 0.226], ["N", 0.0, 0.8333, 0.226], ["N", 1.0, 0.3333, 0.226], ["H", 0.3333, 1.0, 0.2469], ["H", 0.1667, 0.1667, 0.2469], ["H", 0.3333, 0.5, 0.2469], ["H", 0.5, 0.8333, 0.2469], ["H", 0.6667, 0.6667, 0.2469], ["H", 0.6667, 0.1667, 0.2469], ["H", 0.8333, 0.5, 0.2469], ["H", 0.0, 0.8333, 0.2469], ["H", 1.0, 0.3333, 0.2469], ["O", 0.6317, 0.7706, 0.7933], ["O", 0.7772, 0.1678, 0.6778], ["Ca", 0.8967, 0.6966, 0.7519], ["O", 0.9989, 0.875, 0.8593], ["O", 0.3419, 0.6284, 0.6158], ["Hf", 0.5576, 0.3517, 0.7537], ["Ca", 0.0064, 0.9572, 0.7038], ["O", 0.5153, 0.8912, 0.6632], ["O", 0.7602, 0.5457, 0.6552], ["O", 0.4477, 0.5273, 0.817], ["Ca", 0.3363, 0.3053, 0.8018], ["O", 0.519, 0.3108, 0.7111], ["O", 0.7907, 0.1482, 0.7881], ["O", 0.6727, 0.7097, 0.8507], ["Ca", 0.5563, 0.6923, 0.7396], ["Ca", 0.8886, 0.5306, 0.9394], ["Ca", 0.584, 0.0371, 0.7586], ["Ca", 0.224, 0.0315, 0.6395], ["O", 0.8014, 0.1562, 0.9615], ["O", 0.3165, 0.9003, 0.6068], ["O", 0.0338, 0.9791, 0.6136], ["O", 0.844, 0.6899, 0.961], ["O", 0.883, 0.7493, 0.8008], ["O", 0.5216, 0.1111, 0.8399], ["O", 0.5534, 0.2174, 0.6621], ["O", 0.3863, 0.4634, 0.7155], ["Ca", 0.6096, 0.0809, 0.6376], ["O", 0.4533, 0.41, 0.6646], ["Ca", 0.6957, 0.3155, 0.8197], ["O", 0.8476, 0.9538, 0.6736], ["Hf", 0.6523, 0.2361, 0.6995], ["O", 0.6913, 0.3295, 0.6114], ["Hf", 0.5699, 0.373, 0.6363], ["O", 0.2394, 0.8182, 0.7427], ["Ca", 0.8921, 0.3416, 0.7577], ["O", 0.7087, 0.9358, 0.7342], ["Hf", 0.1793, 0.6371, 0.7605], ["O", 0.6897, 0.3993, 0.9633], ["O", 0.659, 0.5561, 0.7449], ["Hf", 0.9335, 0.5996, 0.678], ["O", 0.4973, 0.6599, 0.9072], ["Ca", 0.6824, 0.9675, 0.8218], ["O", 0.1677, 0.9747, 0.9154], ["Ca", 0.1649, 0.8503, 0.8786], ["Ca", 0.2964, 0.3876, 0.6315], ["Ca", 0.8507, 0.9739, 0.7703], ["O", 0.2215, 0.0696, 0.806], ["Hf", 0.41, 0.6798, 0.8052], ["O", 0.6805, 0.2686, 0.7441], ["O", 0.1816, 0.1972, 0.6617], ["O", 0.8028, 0.1446, 0.6133], ["Ca", 0.6261, 0.1999, 0.9462], ["O", 0.1194, 0.4351, 0.9104], ["O", 0.006, 0.5801, 0.6079], ["Hf", 0.6769, 0.9413, 0.6925], ["Ca", 0.0067, 0.3443, 0.6942], ["O", 0.004, 0.9332, 0.7508], ["O", 0.8299, 0.8138, 0.9113], ["O", 0.9154, 0.3796, 0.8366], ["O", 0.379, 0.22, 0.6141], ["Ca", 0.3081, 0.549, 0.9385], ["O", 0.0026, 0.4601, 0.963], ["O", 0.4532, 0.1234, 0.7792], ["O", 0.0944, 0.3109, 0.6122], ["Hf", 0.5559, 0.7587, 0.8729], ["Ca", 0.7206, 0.9681, 0.9316], ["Hf", 0.6678, 0.6112, 0.8141], ["Ca", 0.5337, 0.7124, 0.6439], ["Ca", 0.1986, 0.6968, 0.6342], ["O", 0.7639, 0.5309, 0.8376], ["O", 0.6937, 0.964, 0.8714], ["O", 0.7145, 0.8244, 0.6147], ["O", 0.1833, 0.8456, 0.8291], ["O", 0.9034, 0.7091, 0.7057], ["O", 0.3506, 0.2863, 0.7564], ["Hf", 0.3753, 0.9988, 0.8125], ["Ca", 0.9806, 0.4511, 0.8814], ["O", 0.9946, 0.6512, 0.896], ["O", 0.2557, 0.063, 0.7039], ["O", 0.5485, 0.0347, 0.7117], ["O", 0.2073, 0.6289, 0.8011], ["O", 0.6581, 0.8186, 0.9632], ["Hf", 0.9816, 0.2953, 0.9367], ["Ca", 0.8736, 0.7738, 0.6324], ["O", 0.4663, 0.8929, 0.7971], ["O", 0.425, 0.746, 0.8449], ["O", 0.3828, 0.1291, 0.9631], ["O", 0.5942, 0.7324, 0.6925], ["Ca", 0.002, 0.6061, 0.818], ["O", 0.9441, 0.1291, 0.9143], ["Ca", 0.917, 0.374, 0.6278], ["O", 0.5315, 0.0143, 0.9175], ["Ca", 0.953, 0.1006, 0.638], ["O", 0.1024, 0.4651, 0.7351], ["O", 0.056, 0.5151, 0.6642], ["O", 0.9761, 0.5607, 0.7717], ["Ca", 0.8227, 0.6683, 0.8761], ["O", 0.1308, 0.2393, 0.7161], ["O", 0.1473, 0.3165, 0.7822], ["Ca", 0.6264, 0.5488, 0.6966], ["Ca", 0.9902, 0.2552, 0.8144], ["Hf", 0.9939, 0.8613, 0.9392], ["O", 0.0783, 0.7906, 0.6585], ["Hf", 0.3139, 0.2687, 0.6949], ["Ca", 0.235, 0.1861, 0.9424], ["O", 0.5942, 0.4165, 0.7942], ["O", 0.8431, 0.4197, 0.7014], ["O", 0.0226, 0.0142, 0.9625], ["O", 0.4441, 0.4706, 0.9606], ["Ca", 0.915, 0.9989, 0.8794], ["Ca", 0.3273, 0.9099, 0.9428], ["Ca", 0.6442, 0.1326, 0.8826], ["Hf", 0.0327, 0.9196, 0.8204], ["Ca", 0.6368, 0.639, 0.9414], ["O", 0.5341, 0.5084, 0.6129], ["Ca", 0.3288, 0.9074, 0.6996], ["Ca", 0.2348, 0.04, 0.7538], ["O", 0.1446, 0.3143, 0.9606], ["Hf", 0.2372, 0.3879, 0.745], ["O", 0.8113, 0.3152, 0.9122], ["O", 0.9315, 0.0304, 0.823], ["O", 0.3528, 0.6064, 0.762], ["O", 0.3401, 0.7313, 0.9631], ["O", 0.118, 0.8087, 0.9621]]}, "definitions": "The barrier for holes is the channel's valence edge less the insulator's, and that for electrons is the insulator's conduction edge less the channel's. By our own rule, the glass's valence edge passes over one filled level for every 20 anions, which in oxides usually puts it 0.2 to 0.7 eV under the highest, and with nitrogen can put it further. Its conduction edge passes over up to as many empty levels that are spread over fewer than ten atoms.", "run_times": ["r²SCAN and HSE06 on the channel's crystal (4 atoms): 11 s on 16 vCPUs (Intel Xeon).", "melt, quench and vibrations of the glass with PET-MAD, 6 runs (108 atoms): 1,125 to 1,952 s each on 4 vCPUs (AMD EPYC, Intel Xeon).", "r²SCAN relaxation of the glass in the DFT code, 6 runs (108 atoms): 258 to 905 s each on 16 vCPUs (Intel Xeon).", "levels of the glass in the DFT code, once with HSE06 and twice with dielectric-dependent PBE0, 6 runs (108 atoms): 561 to 1,091 s each on 16 vCPUs (Intel Xeon).", "melt and quench of the insulator on the channel with PET-MAD, 10 runs (292 atoms): 621 to 1,936 s each on 16 vCPUs (AMD EPYC, Intel Xeon).", "r²SCAN relaxation of the stack in the DFT code, 10 runs (382 atoms): 521 to 1,952 s each on 16 vCPUs (Intel Xeon)."]}